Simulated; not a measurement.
{"material": "Rh on CdS(000-1)", "family": "semiconductors under one contact", "design": {"semiconductor": "CdS", "face": "(000-1)", "contact": "Rh"}, "name": "Rh on CdS(000-1)", "semiconductor": "CdS", "semiconductor_face": "(000-1)", "contact": "Rh", "contact_structure": "fcc", "contact_space_group": "Fm-3m", "spin": "none, so any magnetic order is left out", "terminating_element": null, "segregated_element": null, "method": "Periodic cells of alternating semiconductor and contact, each with two interfaces and its own orientation of the contact, which takes the strain. The learned potential PET-MAD chose each cell's endings and arrangement. Our DFT code then relaxed all but the semiconductor's middle in r²SCAN (PAW, 480 eV). A barrier joins r²SCAN's Fermi level to the bulk's HSE06 band edges through the electrostatic potential in that middle, with spin–orbit coupling in the valence edge. It is the named face's, and the interface energy is the mean of that face's and the opposite one's. The interface energy is against the bulk semiconductor and the strained contact, whose strain energy is the learned potential's, at the chemical potentials given, which are in the middle of any range that is left free, and against the pure element for any added atoms. That with no reservoir has each cell at the potentials that favour it least, of those that the two crystals allow. A relaxation has settled once its forces are under 0.12 eV/Å and the next step promises under 0.03 eV, or once they are under 0.35 eV/Å and two steps have gained under 0.03 eV.", "check_against_measurements": {"summary": "The calculated electron barriers were compared with 84 published values, for cleanly laid metals and a few silicides on 16 semiconductors, and their difference between two semiconductors under one contact was 0.42 eV off (root mean square), or 0.38 eV without two partly finished cases. Diamond, SiC, GaN and ZnO were then set aside, as their barriers had been 0.6 to 1.2 eV off in separate checks of changing the contact, and on the other eleven it was 0.30 eV off, against 0.58 eV for predicting none, with barriers that were 0.16 eV too low on average, and nearly 0.4 eV on ZnS, ZnTe and CdTe. The difference between two contacts on one III–V crystal was worse than predicting none, and so was that between two nitrides or other such compounds on Si or Ge. On Ge, counting a later comparison, six of the seven contacts that were calculated under 0.35 eV measure 0.49 to 0.60. The ordered alloys, InAs, GaSb, AlSb, AlP, BP, BAs, BeTe, CdSe, the polar faces of CdS, compound contacts on any of these but Si and Ge, hole barriers, interface energies and the effect of changing the face are unchecked.", "properties": {"electron barrier": {"bar": "missed, with an error in a change of 0.42 eV, against a bar of 0.40 and 1.50 for predicting no change, once two partly finished cases are counted", "least_change_taken_as_resolved": "0.45 eV"}}, "failed": {"a barrier's change between two contacts on one III–V crystal": "an error in a change of 0.22 eV, against a bar of 0.40 and 0.17 for predicting no change", "a barrier's change between two nitrides or other such compounds on Si or Ge": "an error in a change of 0.36 eV, against a bar of 0.40 and 0.26 for predicting no change"}}, "notes": ["on this polar face the barrier is rough, as the potential's slope in the semiconductor's middle is followed in a straight line to the face", "every interface is clean and at 0 K; the search lets the outer 3 to 4 Å of each crystal mix, which for a reactive metal can take up most or all of the contact, as that may be only 11 Å thick", "the search is short and can miss the lowest arrangement, and the barriers have no image lowering or band bending", "the k-mesh is shifted to leave out the zone's centre, so states at a band's very edge aren't sampled; a negative barrier means that the Fermi level lies in the band, and its size is rough", "VASP supplied the band edges' small steps from the k-mesh to the true extrema, and the spin–orbit shift", "the search could add or remove outer atoms, so the element that meets the contact needn't be the one that usually ends this face"], "caution": "Some of these results are doubtful; see the notes after them.", "electron_barrier_eV": 0.74, "hole_barrier_eV": 1.42, "hse06_band_gap_eV": 2.16, "interface_energy_J_per_m2": 0.89, "interface_energy_with_no_reservoir_J_per_m2": 1.42, "values_are": "means over the cells", "cells_without_a_result": 0, "barrier_standard_error_eV": 0.08, "barrier_standard_error_is": "from the 0.14 eV by which such a contact's cells usually scatter", "chemical_potentials_against_the_elements_eV": {"Cd": -0.81, "S": -0.81, "Rh": 0.0}, "cells": [{"contact_face": "(111)", "contact_strains_percent": [1.6, 1.6], "area_angstrom2": 45.2, "formula": "Cd20Rh49S25", "electron_barrier_eV": 0.7, "hole_barrier_eV": 1.46, "interface_energy_J_per_m2": 0.92, "rough_electron_barrier_at_the_opposite_face_eV": -0.22, "k_mesh": [4, 4, 1], "largest_force_eV_per_angstrom": 0.055, "relaxation_settled": true, "thickest_mixed_layer_angstrom": 0.0, "contact_atoms": 49, "contact_atoms_over_3.6_angstrom_from_the_semiconductors": 35, "structure_from_the_learned_potential": {"lattice_angstrom": [[6.256, 3.612, 0.0], [-6.256, 3.612, 0.0], [-1.379, 2.003, 39.766]], "species": ["Rh", "Rh", "Rh", "Rh", "Rh", "Rh", "Rh", "Rh", "Rh", "Rh", "Rh", "Rh", "Rh", "Rh", "S", "S", "S", "S", "Cd", "Cd", "Cd", "S", "S", "S", "Cd", "Cd", "Cd", "S", "S", "S", "Cd", "Cd", "Cd", "S", "S", "S", "Cd", "Cd", "Cd", "S", "S", "S", "Cd", "Cd", "Cd", "S", "S", "S", "Cd", "Cd", "Cd", "S", "S", "S", "Cd", "Cd", "S", "S", "S", "Rh", "Rh", "Rh", "Rh", "Rh", "Rh", "Rh", "Rh", "Rh", "Rh", "Rh", "Rh", "Rh", "Rh", "Rh", "Rh", "Rh", "Rh", "Rh", "Rh", "Rh", "Rh", "Rh", "Rh", "Rh", "Rh", "Rh", "Rh", "Rh", "Rh", "Rh", "Rh", "Rh", "Rh", "Rh"], "cartesian_positions_angstrom": [[-0.605, 2.579, -15.272], [0.281, 7.187, -15.249], [3.862, 4.088, -15.259], [2.099, 2.044, -15.256], [-3.316, 3.089, -15.225], [-1.492, 5.147, -15.21], [1.172, 4.626, -15.214], [0.608, 1.598, -13.16], [-2.107, 2.002, -13.166], [2.402, 3.578, -13.017], [-1.198, 6.736, -12.902], [1.482, 6.231, -12.918], [-2.988, 4.572, -12.891], [-0.296, 4.069, -12.881], [-5.932, 3.902, -11.423], [1.287, 4.598, -11.398], [-1.836, 3.287, -11.395], [3.525, 2.574, -11.334], [2.141, 3.602, -9.0], [-2.058, 3.624, -8.811], [0.027, 7.194, -8.828], [-4.145, 4.832, -8.084], [4.191, 4.8, -8.084], [0.046, 4.798, -8.066], [-4.17, 4.816, -5.5], [-2.085, 1.204, -5.5], [0.0, 4.816, -5.5], [-2.085, 3.612, -4.666], [0.0, 0.0, -4.666], [2.085, 3.612, -4.666], [-2.085, 3.612, -2.112], [0.0, 0.0, -2.112], [2.085, 3.612, -2.112], [-4.17, 4.816, -1.277], [-2.085, 1.204, -1.277], [0.0, 4.816, -1.277], [-4.17, 4.816, 1.277], [-2.085, 1.204, 1.277], [0.0, 4.816, 1.277], [-2.085, 3.612, 2.112], [0.0, 0.0, 2.112], [2.085, 3.612, 2.112], [-2.085, 3.612, 4.666], [0.0, 0.0, 4.666], [2.085, 3.612, 4.666], [-4.17, 4.816, 5.5], [-2.085, 1.204, 5.5], [0.0, 4.816, 5.5], [4.317, 4.732, 8.028], [-0.022, 4.913, 8.051], [-4.256, 4.767, 8.062], [2.1, 3.657, 8.815], [-2.108, 3.563, 8.856], [0.035, 7.2, 9.021], [2.06, 4.183, 11.218], [-2.484, 3.219, 11.266], [1.68, 1.485, 11.978], [4.781, 4.138, 11.972], [-0.436, 4.926, 12.007], [0.097, 0.964, 13.511], [-1.691, 6.1, 13.512], [3.607, 5.122, 13.584], [1.021, 5.573, 13.624], [-3.474, 4.051, 13.667], [-0.804, 3.498, 13.686], [1.893, 2.996, 13.677], [2.187, 4.562, 15.824], [-2.293, 3.002, 15.833], [4.864, 4.054, 15.817], [-4.973, 3.516, 15.82], [3.104, 1.993, 15.837], [0.389, 2.485, 15.845], [-0.502, 5.082, 15.849], [-1.082, 1.966, 18.002], [0.695, 4.044, 17.996], [-1.991, 4.566, 17.982], [1.588, 1.46, 18.007], [-3.772, 2.51, 18.018], [-0.204, 6.629, 17.965], [3.363, 3.528, 17.994], [-0.8, 3.533, 20.175], [0.986, 5.593, 20.173], [-1.685, 6.107, 20.18], [1.877, 3.014, 20.164], [-3.472, 4.048, 20.19], [0.092, 0.942, 20.184], [3.681, 5.085, 20.177], [-0.503, 5.094, 22.366], [-4.969, 3.518, 22.355], [4.847, 4.055, 22.38], [2.184, 4.539, 22.326], [3.067, 1.99, 22.353], [0.414, 2.492, 22.358], [-2.284, 3.012, 22.359]]}, "structure_relaxed_in_r2scan": {"lattice_angstrom": [[6.256, 3.612, 0.0], [-6.256, 3.612, 0.0], [-1.375, 2.016, 39.742]], "species": ["Rh", "Rh", "Rh", "Rh", "Rh", "Rh", "Rh", "Rh", "Rh", "Rh", "Rh", "Rh", "Rh", "Rh", "S", "S", "S", "S", "Cd", "Cd", "Cd", "S", "S", "S", "Cd", "Cd", "Cd", "S", "S", "S", "Cd", "Cd", "Cd", "S", "S", "S", "Cd", "Cd", "Cd", "S", "S", "S", "Cd", "Cd", "Cd", "S", "S", "S", "Cd", "Cd", "Cd", "S", "S", "S", "Cd", "Cd", "S", "S", "S", "Rh", "Rh", "Rh", "Rh", "Rh", "Rh", "Rh", "Rh", "Rh", "Rh", "Rh", "Rh", "Rh", "Rh", "Rh", "Rh", "Rh", "Rh", "Rh", "Rh", "Rh", "Rh", "Rh", "Rh", "Rh", "Rh", "Rh", "Rh", "Rh", "Rh", "Rh", "Rh", "Rh", "Rh", "Rh"], "cartesian_positions_angstrom": [[-0.6, 2.581, -15.262], [0.277, 7.196, -15.244], [3.861, 4.095, -15.257], [2.101, 2.054, -15.244], [-3.31, 3.085, -15.232], [-1.496, 5.153, -15.215], [1.167, 4.63, -15.212], [0.609, 1.592, -13.178], [-2.104, 1.989, -13.187], [2.407, 3.582, -13.014], [-1.173, 6.742, -12.897], [1.472, 6.214, -12.933], [-3.001, 4.555, -12.913], [-0.31, 4.059, -12.888], [-5.899, 3.903, -11.414], [1.268, 4.579, -11.395], [-1.857, 3.278, -11.405], [3.542, 2.563, -11.375], [2.128, 3.61, -8.987], [-2.072, 3.639, -8.824], [0.01, 7.203, -8.836], [-4.162, 4.843, -8.066], [4.179, 4.815, -8.073], [0.031, 4.807, -8.043], [-4.17, 4.816, -5.5], [-2.085, 1.204, -5.5], [0.0, 4.816, -5.5], [-2.085, 3.612, -4.666], [0.0, 0.0, -4.666], [2.085, 3.612, -4.666], [-2.085, 3.612, -2.112], [0.0, 0.0, -2.112], [2.085, 3.612, -2.112], [-4.17, 4.816, -1.277], [-2.085, 1.204, -1.277], [0.0, 4.816, -1.277], [-4.17, 4.816, 1.277], [-2.085, 1.204, 1.277], [0.0, 4.816, 1.277], [-2.085, 3.612, 2.112], [0.0, 0.0, 2.112], [2.085, 3.612, 2.112], [-2.085, 3.612, 4.666], [0.0, 0.0, 4.666], [2.085, 3.612, 4.666], [-4.17, 4.816, 5.5], [-2.085, 1.204, 5.5], [0.0, 4.816, 5.5], [4.294, 4.741, 8.039], [-0.018, 4.908, 8.068], [-4.253, 4.778, 8.08], [2.097, 3.659, 8.846], [-2.11, 3.57, 8.856], [0.026, 7.208, 9.007], [2.085, 4.244, 11.256], [-2.443, 3.218, 11.285], [1.685, 1.495, 11.994], [4.807, 4.139, 11.979], [-0.424, 4.946, 11.983], [0.106, 0.975, 13.521], [-1.687, 6.107, 13.525], [3.6, 5.125, 13.563], [0.999, 5.56, 13.644], [-3.477, 4.045, 13.655], [-0.81, 3.515, 13.681], [1.899, 2.995, 13.692], [2.192, 4.556, 15.827], [-2.297, 2.995, 15.82], [4.863, 4.044, 15.821], [-4.977, 3.508, 15.825], [3.094, 1.98, 15.853], [0.379, 2.484, 15.851], [-0.5, 5.072, 15.855], [-1.085, 1.973, 17.999], [0.695, 4.05, 17.996], [-1.985, 4.56, 17.988], [1.596, 1.467, 17.997], [-3.768, 2.5, 18.004], [-0.194, 6.634, 17.99], [3.372, 3.529, 18.006], [-0.797, 3.527, 20.168], [0.992, 5.585, 20.161], [-1.695, 6.109, 20.168], [1.882, 3.013, 20.159], [-3.475, 4.054, 20.175], [0.1, 0.944, 20.176], [3.68, 5.089, 20.162], [-0.506, 5.083, 22.342], [-4.978, 3.518, 22.33], [4.842, 4.047, 22.351], [2.173, 4.555, 22.323], [3.061, 1.985, 22.35], [0.4, 2.492, 22.344], [-2.294, 3.012, 22.343]]}}, {"contact_face": "(110)", "contact_strains_percent": [3.5, -5.0], "area_angstrom2": 60.2, "formula": "Cd27Rh61S31", "electron_barrier_eV": 0.89, "hole_barrier_eV": 1.27, "interface_energy_J_per_m2": 0.89, "rough_electron_barrier_at_the_opposite_face_eV": 0.3, "depth_of_the_deepest_atom_whose_bonding_differs_from_the_bulks_angstrom": 4.1, "k_mesh": [4, 4, 1], "largest_force_eV_per_angstrom": 0.116, "relaxation_settled": true, "thickest_mixed_layer_angstrom": 0.6, "contact_atoms": 61, "contact_atoms_over_3.6_angstrom_from_the_semiconductors": 36, "structure_from_the_learned_potential": {"lattice_angstrom": [[6.256, 3.612, 0.0], [-4.17, 7.223, 0.0], [-4.239, 0.391, 37.363]], "species": ["Rh", "Rh", "Rh", "Rh", "Rh", "Rh", "Rh", "Rh", "Rh", "Rh", "Rh", "Rh", "Rh", "Rh", "Rh", "Rh", "Rh", "Rh", "S", "S", "S", "S", "Rh", "Cd", "Cd", "Cd", "Cd", "S", "S", "S", "S", "Cd", "Cd", "Cd", "Cd", "S", "S", "S", "S", "Cd", "Cd", "Cd", "Cd", "S", "S", "S", "S", "Cd", "Cd", "Cd", "Cd", "S", "S", "S", "S", "Cd", "Cd", "Cd", "Cd", "S", "S", "S", "S", "Cd", "Cd", "Cd", "Cd", "S", "S", "S", "S", "Cd", "Cd", "Cd", "S", "S", "S", "Rh", "Rh", "Rh", "Rh", "Rh", "Rh", "Rh", "Rh", "Rh", "Rh", "Rh", "Rh", "Rh", "Rh", "Rh", "Rh", "Rh", "Rh", "Rh", "Rh", "Rh", "Rh", "Rh", "Rh", "Rh", "Rh", "Rh", "Rh", "Rh", "Rh", "Rh", "Rh", "Rh", "Rh", "Rh", "Rh", "Rh", "Rh", "Rh", "Rh", "Rh", "Rh"], "cartesian_positions_angstrom": [[0.405, 6.219, -14.779], [2.177, 10.487, -14.77], [-1.023, 8.626, -14.769], [3.551, 8.016, -14.772], [1.794, 3.789, -14.734], [4.947, 5.621, -14.722], [2.632, 5.946, -13.503], [-1.83, 6.496, -13.434], [4.112, 3.43, -13.454], [1.289, 8.334, -13.422], [-0.436, 4.125, -13.342], [0.918, 1.771, -13.277], [3.46, 7.983, -11.954], [0.496, 6.327, -11.905], [-0.915, 8.553, -11.888], [2.189, 10.407, -11.844], [4.708, 5.459, -11.793], [2.105, 3.904, -11.689], [-1.841, 6.357, -11.174], [2.552, 6.13, -10.988], [4.258, 3.14, -11.02], [0.588, 2.262, -11.074], [-0.436, 4.202, -10.681], [0.072, 7.417, -9.221], [-4.02, 7.292, -8.965], [2.144, 3.687, -8.773], [4.045, 7.196, -8.685], [0.004, 4.95, -8.18], [2.046, 8.523, -8.057], [-1.982, 8.48, -8.055], [4.282, 4.805, -8.002], [2.085, 8.427, -5.5], [-2.085, 8.427, -5.5], [4.17, 4.816, -5.5], [0.0, 4.816, -5.5], [-2.085, 3.612, -4.666], [0.0, 7.223, -4.666], [0.0, 0.0, -4.666], [2.085, 3.612, -4.666], [-2.085, 3.612, -2.112], [0.0, 7.223, -2.112], [0.0, 0.0, -2.112], [2.085, 3.612, -2.112], [2.085, 8.427, -1.277], [-2.085, 8.427, -1.277], [4.17, 4.816, -1.277], [0.0, 4.816, -1.277], [2.085, 8.427, 1.277], [-2.085, 8.427, 1.277], [4.17, 4.816, 1.277], [0.0, 4.816, 1.277], [-2.085, 3.612, 2.112], [0.0, 7.223, 2.112], [0.0, 0.0, 2.112], [2.085, 3.612, 2.112], [-2.085, 3.612, 4.666], [0.0, 7.223, 4.666], [0.0, 0.0, 4.666], [2.085, 3.612, 4.666], [2.085, 8.427, 5.5], [-2.085, 8.427, 5.5], [4.17, 4.816, 5.5], [0.0, 4.816, 5.5], [1.956, 8.35, 8.03], [-2.001, 8.33, 8.05], [-0.037, 4.932, 8.053], [4.179, 4.818, 8.077], [2.057, 3.591, 8.79], [2.096, 10.799, 8.855], [4.146, 7.248, 8.855], [-0.012, 7.214, 9.044], [2.074, 3.598, 11.246], [2.406, 10.252, 11.278], [3.834, 7.787, 11.28], [-0.763, 8.523, 12.195], [0.752, 5.899, 12.196], [5.207, 5.405, 12.232], [-1.547, 6.324, 12.93], [1.535, 8.103, 12.93], [1.205, 1.5, 12.992], [-0.178, 3.895, 12.993], [4.336, 3.31, 12.989], [2.957, 5.702, 12.987], [2.456, 10.174, 14.428], [3.788, 7.863, 14.432], [2.083, 3.603, 14.486], [-0.715, 8.445, 14.493], [0.708, 5.985, 14.495], [5.206, 5.409, 14.51], [1.562, 8.121, 15.807], [-1.571, 6.31, 15.797], [2.943, 5.715, 15.827], [4.344, 3.292, 15.821], [-0.179, 3.913, 15.819], [1.218, 1.489, 15.821], [5.213, 5.407, 17.185], [2.08, 3.598, 17.179], [3.821, 7.816, 17.169], [0.681, 6.025, 17.198], [2.43, 10.229, 17.168], [-0.695, 8.404, 17.194], [2.948, 5.711, 18.514], [-0.177, 3.906, 18.517], [1.559, 8.12, 18.522], [-1.569, 6.312, 18.519], [4.341, 3.296, 18.515], [1.214, 1.496, 18.534], [0.69, 6.01, 19.91], [3.825, 7.811, 19.876], [-0.699, 8.409, 19.91], [2.433, 10.228, 19.881], [2.081, 3.607, 19.877], [5.209, 5.411, 19.903], [-1.563, 6.287, 21.234], [1.574, 8.112, 21.242], [1.212, 1.512, 21.265], [4.34, 3.291, 21.224], [-0.174, 3.908, 21.245], [2.944, 5.72, 21.221]]}, "structure_relaxed_in_r2scan": {"lattice_angstrom": [[6.256, 3.612, 0.0], [-4.17, 7.223, 0.0], [-4.243, 0.396, 37.379]], "species": ["Rh", "Rh", "Rh", "Rh", "Rh", "Rh", "Rh", "Rh", "Rh", "Rh", "Rh", "Rh", "Rh", "Rh", "Rh", "Rh", "Rh", "Rh", "S", "S", "S", "S", "Rh", "Cd", "Cd", "Cd", "Cd", "S", "S", "S", "S", "Cd", "Cd", "Cd", "Cd", "S", "S", "S", "S", "Cd", "Cd", "Cd", "Cd", "S", "S", "S", "S", "Cd", "Cd", "Cd", "Cd", "S", "S", "S", "S", "Cd", "Cd", "Cd", "Cd", "S", "S", "S", "S", "Cd", "Cd", "Cd", "Cd", "S", "S", "S", "S", "Cd", "Cd", "Cd", "S", "S", "S", "Rh", "Rh", "Rh", "Rh", "Rh", "Rh", "Rh", "Rh", "Rh", "Rh", "Rh", "Rh", "Rh", "Rh", "Rh", "Rh", "Rh", "Rh", "Rh", "Rh", "Rh", "Rh", "Rh", "Rh", "Rh", "Rh", "Rh", "Rh", "Rh", "Rh", "Rh", "Rh", "Rh", "Rh", "Rh", "Rh", "Rh", "Rh", "Rh", "Rh", "Rh", "Rh"], "cartesian_positions_angstrom": [[0.406, 6.205, -14.795], [2.167, 10.475, -14.789], [-1.015, 8.636, -14.785], [3.552, 8.025, -14.787], [1.798, 3.802, -14.752], [4.946, 5.607, -14.74], [2.629, 5.949, -13.474], [-1.832, 6.507, -13.448], [4.097, 3.444, -13.454], [1.29, 8.309, -13.412], [-0.421, 4.113, -13.326], [0.923, 1.783, -13.288], [3.516, 8.005, -11.987], [0.465, 6.296, -11.913], [-0.894, 8.548, -11.908], [2.168, 10.396, -11.883], [4.742, 5.481, -11.846], [2.096, 3.878, -11.686], [-1.869, 6.421, -11.165], [2.535, 6.174, -11.012], [4.257, 3.132, -11.029], [0.589, 2.241, -11.043], [-0.424, 4.175, -10.613], [0.093, 7.431, -9.249], [-3.999, 7.289, -8.972], [2.153, 3.696, -8.794], [4.048, 7.186, -8.7], [0.022, 4.97, -8.185], [2.059, 8.527, -8.043], [-1.964, 8.487, -8.038], [4.298, 4.798, -7.988], [2.085, 8.427, -5.5], [-2.085, 8.427, -5.5], [4.17, 4.816, -5.5], [0.0, 4.816, -5.5], [-2.085, 3.612, -4.666], [0.0, 7.223, -4.666], [0.0, 0.0, -4.666], [2.085, 3.612, -4.666], [-2.085, 3.612, -2.112], [0.0, 7.223, -2.112], [0.0, 0.0, -2.112], [2.085, 3.612, -2.112], [2.085, 8.427, -1.277], [-2.085, 8.427, -1.277], [4.17, 4.816, -1.277], [0.0, 4.816, -1.277], [2.085, 8.427, 1.277], [-2.085, 8.427, 1.277], [4.17, 4.816, 1.277], [0.0, 4.816, 1.277], [-2.085, 3.612, 2.112], [0.0, 7.223, 2.112], [0.0, 0.0, 2.112], [2.085, 3.612, 2.112], [-2.085, 3.612, 4.666], [0.0, 7.223, 4.666], [0.0, 0.0, 4.666], [2.085, 3.612, 4.666], [2.085, 8.427, 5.5], [-2.085, 8.427, 5.5], [4.17, 4.816, 5.5], [0.0, 4.816, 5.5], [1.965, 8.355, 8.028], [-2.002, 8.337, 8.055], [-0.034, 4.93, 8.055], [4.184, 4.821, 8.08], [2.057, 3.593, 8.801], [2.098, 10.794, 8.857], [4.144, 7.251, 8.858], [-0.009, 7.216, 9.025], [2.08, 3.6, 11.266], [2.412, 10.256, 11.295], [3.84, 7.787, 11.297], [-0.774, 8.545, 12.183], [0.762, 5.877, 12.186], [5.207, 5.411, 12.192], [-1.551, 6.32, 12.922], [1.551, 8.111, 12.934], [1.198, 1.505, 12.98], [-0.175, 3.884, 12.993], [4.343, 3.318, 12.993], [2.965, 5.701, 12.993], [2.461, 10.178, 14.43], [3.789, 7.863, 14.434], [2.081, 3.6, 14.461], [-0.719, 8.448, 14.477], [0.707, 5.988, 14.48], [5.207, 5.405, 14.511], [1.548, 8.116, 15.819], [-1.557, 6.318, 15.818], [2.945, 5.72, 15.846], [4.347, 3.292, 15.847], [-0.181, 3.908, 15.843], [1.217, 1.488, 15.845], [5.213, 5.404, 17.179], [2.08, 3.598, 17.187], [3.813, 7.833, 17.186], [0.69, 6.003, 17.198], [2.439, 10.217, 17.184], [-0.706, 8.422, 17.197], [2.952, 5.705, 18.518], [-0.179, 3.909, 18.527], [1.553, 8.122, 18.52], [-1.562, 6.31, 18.534], [4.342, 3.301, 18.521], [1.213, 1.494, 18.547], [0.692, 6.018, 19.917], [3.815, 7.805, 19.879], [-0.69, 8.41, 19.919], [2.424, 10.226, 19.882], [2.082, 3.605, 19.884], [5.209, 5.412, 19.907], [-1.566, 6.299, 21.245], [1.573, 8.101, 21.253], [1.211, 1.499, 21.26], [4.342, 3.296, 21.252], [-0.174, 3.902, 21.247], [2.943, 5.726, 21.229]]}}, {"contact_face": "(111)", "contact_strains_percent": [3.5, 3.5], "area_angstrom2": 60.2, "formula": "Cd27Rh63S31", "electron_barrier_eV": 0.64, "hole_barrier_eV": 1.53, "interface_energy_J_per_m2": 0.87, "rough_electron_barrier_at_the_opposite_face_eV": -0.32, "k_mesh": [4, 4, 1], "largest_force_eV_per_angstrom": 0.068, "relaxation_settled": true, "thickest_mixed_layer_angstrom": 0.0, "contact_atoms": 63, "contact_atoms_over_3.6_angstrom_from_the_semiconductors": 45, "structure_from_the_learned_potential": {"lattice_angstrom": [[8.341, 0.0, 0.0], [4.17, 7.223, 0.0], [0.298, 2.552, 39.486]], "species": ["Rh", "Rh", "Rh", "Rh", "Rh", "Rh", "Rh", "Rh", "Rh", "Rh", "Rh", "Rh", "Rh", "Rh", "Rh", "Rh", "Rh", "Rh", "S", "S", "S", "S", "Cd", "Cd", "Cd", "Cd", "S", "S", "S", "S", "Cd", "Cd", "Cd", "Cd", "S", "S", "S", "S", "Cd", "Cd", "Cd", "Cd", "S", "S", "S", "S", "Cd", "Cd", "Cd", "Cd", "S", "S", "S", "S", "Cd", "Cd", "Cd", "Cd", "S", "S", "S", "S", "Cd", "Cd", "Cd", "Cd", "S", "S", "S", "S", "Cd", "Cd", "Cd", "S", "S", "S", "Rh", "Rh", "Rh", "Rh", "Rh", "Rh", "Rh", "Rh", "Rh", "Rh", "Rh", "Rh", "Rh", "Rh", "Rh", "Rh", "Rh", "Rh", "Rh", "Rh", "Rh", "Rh", "Rh", "Rh", "Rh", "Rh", "Rh", "Rh", "Rh", "Rh", "Rh", "Rh", "Rh", "Rh", "Rh", "Rh", "Rh", "Rh", "Rh", "Rh", "Rh", "Rh", "Rh", "Rh", "Rh"], "cartesian_positions_angstrom": [[4.169, 3.196, -15.178], [11.089, 5.651, -15.179], [5.585, 5.649, -15.178], [9.708, 3.218, -15.124], [8.337, 0.84, -15.117], [6.965, 3.218, -15.118], [8.336, 5.588, -15.092], [5.6, 0.846, -15.089], [2.735, 0.844, -15.09], [4.167, 6.319, -13.061], [2.88, 4.089, -13.061], [5.454, 4.088, -13.058], [9.788, 6.402, -12.949], [6.885, 6.401, -12.951], [4.166, 1.694, -12.946], [1.441, 1.592, -12.766], [8.335, 4.094, -12.761], [6.892, 1.588, -12.762], [8.337, 7.239, -11.454], [10.004, 3.387, -11.393], [8.34, 0.5, -11.393], [6.671, 3.383, -11.389], [8.35, 7.228, -8.903], [10.415, 3.604, -8.843], [8.352, 0.032, -8.842], [6.285, 3.606, -8.833], [4.179, 4.824, -8.139], [6.246, 1.198, -8.066], [2.114, 1.2, -8.065], [8.352, 4.843, -8.065], [6.256, 1.204, -5.5], [8.341, 4.816, -5.5], [2.085, 1.204, -5.5], [4.17, 4.816, -5.5], [0.0, 0.0, -4.666], [10.426, 3.612, -4.666], [8.341, 7.223, -4.666], [6.256, 3.612, -4.666], [0.0, 0.0, -2.112], [10.426, 3.612, -2.112], [8.341, 7.223, -2.112], [6.256, 3.612, -2.112], [6.256, 1.204, -1.277], [8.341, 4.816, -1.277], [2.085, 1.204, -1.277], [4.17, 4.816, -1.277], [6.256, 1.204, 1.277], [8.341, 4.816, 1.277], [2.085, 1.204, 1.277], [4.17, 4.816, 1.277], [0.0, 0.0, 2.112], [10.426, 3.612, 2.112], [8.341, 7.223, 2.112], [6.256, 3.612, 2.112], [0.0, 0.0, 4.666], [10.426, 3.612, 4.666], [8.341, 7.223, 4.666], [6.256, 3.612, 4.666], [6.256, 1.204, 5.5], [8.341, 4.816, 5.5], [2.085, 1.204, 5.5], [4.17, 4.816, 5.5], [1.982, 1.155, 8.007], [4.156, 4.938, 8.04], [6.336, 1.123, 8.044], [8.348, 4.819, 8.09], [6.221, 3.589, 8.826], [2.118, 3.587, 8.881], [4.143, 0.035, 8.886], [8.35, 0.01, 8.975], [5.915, 3.397, 11.249], [2.38, 3.066, 11.296], [3.69, 0.444, 11.298], [4.575, 5.719, 11.993], [7.245, 1.098, 12.002], [8.597, 4.948, 12.045], [11.391, 6.568, 13.45], [4.426, 4.104, 13.544], [5.906, 6.622, 13.548], [5.774, 1.763, 13.561], [8.696, 1.786, 13.559], [3.057, 1.758, 13.609], [7.201, 4.146, 13.603], [8.637, 6.575, 13.627], [10.017, 4.171, 13.632], [3.069, 4.983, 15.741], [5.855, 0.153, 15.742], [3.081, 0.178, 15.752], [1.702, 2.57, 15.756], [4.434, 2.558, 15.758], [5.841, 4.97, 15.742], [7.232, 2.563, 15.745], [0.308, 0.168, 15.75], [8.623, 4.973, 15.811], [7.251, 0.955, 17.891], [10.034, 5.786, 17.876], [8.623, 3.354, 17.879], [4.477, 0.965, 17.941], [7.221, 5.782, 17.88], [5.843, 3.366, 17.866], [1.681, 0.962, 17.894], [4.459, 5.79, 17.89], [3.08, 3.385, 17.943], [5.858, 1.769, 20.07], [8.629, 6.567, 20.045], [7.245, 4.175, 20.047], [3.068, 1.764, 20.07], [5.86, 6.574, 20.056], [4.468, 4.177, 20.072], [8.63, 1.776, 20.056], [11.404, 6.576, 20.051], [10.008, 4.177, 20.047], [4.467, 2.571, 22.239], [3.093, 0.158, 22.221], [5.867, 4.959, 22.22], [1.69, 2.587, 22.222], [0.292, 0.16, 22.158], [3.061, 4.961, 22.222], [7.235, 2.588, 22.22], [5.834, 0.158, 22.221], [8.633, 4.976, 22.24]]}, "structure_relaxed_in_r2scan": {"lattice_angstrom": [[8.341, 0.0, 0.0], [4.17, 7.223, 0.0], [0.337, 2.597, 39.526]], "species": ["Rh", "Rh", "Rh", "Rh", "Rh", "Rh", "Rh", "Rh", "Rh", "Rh", "Rh", "Rh", "Rh", "Rh", "Rh", "Rh", "Rh", "Rh", "S", "S", "S", "S", "Cd", "Cd", "Cd", "Cd", "S", "S", "S", "S", "Cd", "Cd", "Cd", "Cd", "S", "S", "S", "S", "Cd", "Cd", "Cd", "Cd", "S", "S", "S", "S", "Cd", "Cd", "Cd", "Cd", "S", "S", "S", "S", "Cd", "Cd", "Cd", "Cd", "S", "S", "S", "S", "Cd", "Cd", "Cd", "Cd", "S", "S", "S", "S", "Cd", "Cd", "Cd", "S", "S", "S", "Rh", "Rh", "Rh", "Rh", "Rh", "Rh", "Rh", "Rh", "Rh", "Rh", "Rh", "Rh", "Rh", "Rh", "Rh", "Rh", "Rh", "Rh", "Rh", "Rh", "Rh", "Rh", "Rh", "Rh", "Rh", "Rh", "Rh", "Rh", "Rh", "Rh", "Rh", "Rh", "Rh", "Rh", "Rh", "Rh", "Rh", "Rh", "Rh", "Rh", "Rh", "Rh", "Rh", "Rh", "Rh"], "cartesian_positions_angstrom": [[4.155, 3.184, -15.197], [11.087, 5.625, -15.198], [5.562, 5.624, -15.2], [9.696, 3.195, -15.153], [8.333, 0.826, -15.142], [6.964, 3.199, -15.142], [8.32, 5.586, -15.152], [5.575, 0.816, -15.166], [2.738, 0.807, -15.152], [4.158, 6.316, -13.086], [2.858, 4.062, -13.087], [5.46, 4.06, -13.086], [9.744, 6.415, -13.013], [6.941, 6.42, -13.002], [4.168, 1.626, -13.012], [1.421, 1.598, -12.79], [8.345, 4.05, -12.789], [6.94, 1.603, -12.822], [8.357, 7.236, -11.43], [10.01, 3.376, -11.392], [8.34, 0.473, -11.4], [6.66, 3.381, -11.4], [8.349, 7.225, -8.869], [10.417, 3.604, -8.84], [8.35, 0.026, -8.847], [6.284, 3.603, -8.846], [4.179, 4.819, -8.112], [6.25, 1.199, -8.044], [2.105, 1.199, -8.045], [8.348, 4.831, -8.045], [6.256, 1.204, -5.5], [8.341, 4.816, -5.5], [2.085, 1.204, -5.5], [4.17, 4.816, -5.5], [0.0, 0.0, -4.666], [10.426, 3.612, -4.666], [8.341, 7.223, -4.666], [6.256, 3.612, -4.666], [0.0, 0.0, -2.112], [10.426, 3.612, -2.112], [8.341, 7.223, -2.112], [6.256, 3.612, -2.112], [6.256, 1.204, -1.277], [8.341, 4.816, -1.277], [2.085, 1.204, -1.277], [4.17, 4.816, -1.277], [6.256, 1.204, 1.277], [8.341, 4.816, 1.277], [2.085, 1.204, 1.277], [4.17, 4.816, 1.277], [0.0, 0.0, 2.112], [10.426, 3.612, 2.112], [8.341, 7.223, 2.112], [6.256, 3.612, 2.112], [0.0, 0.0, 4.666], [10.426, 3.612, 4.666], [8.341, 7.223, 4.666], [6.256, 3.612, 4.666], [6.256, 1.204, 5.5], [8.341, 4.816, 5.5], [2.085, 1.204, 5.5], [4.17, 4.816, 5.5], [1.984, 1.158, 8.014], [4.148, 4.924, 8.052], [6.319, 1.128, 8.057], [8.339, 4.814, 8.116], [6.209, 3.586, 8.84], [2.11, 3.581, 8.874], [4.132, 0.032, 8.876], [8.341, 0.009, 8.958], [5.95, 3.426, 11.284], [2.374, 3.057, 11.305], [3.688, 0.461, 11.303], [4.546, 5.714, 11.982], [7.218, 1.083, 11.986], [8.601, 4.959, 12.009], [11.4, 6.581, 13.469], [4.436, 4.114, 13.536], [5.873, 6.586, 13.557], [5.784, 1.779, 13.552], [8.638, 1.788, 13.568], [3.027, 1.747, 13.602], [7.219, 4.165, 13.61], [8.606, 6.561, 13.622], [9.984, 4.166, 13.627], [3.047, 4.971, 15.75], [5.828, 0.151, 15.751], [3.07, 0.168, 15.748], [1.682, 2.573, 15.751], [4.433, 2.562, 15.756], [5.835, 4.974, 15.754], [7.226, 2.566, 15.758], [0.284, 0.162, 15.758], [8.604, 4.968, 15.814], [7.242, 0.969, 17.893], [10.047, 5.8, 17.906], [8.631, 3.361, 17.902], [4.471, 0.977, 17.937], [7.226, 5.794, 17.902], [5.858, 3.382, 17.892], [1.694, 0.976, 17.895], [4.462, 5.786, 17.892], [3.082, 3.384, 17.938], [5.859, 1.775, 20.067], [8.638, 6.575, 20.055], [7.256, 4.188, 20.062], [3.075, 1.775, 20.066], [5.87, 6.588, 20.062], [4.467, 4.185, 20.068], [8.641, 1.788, 20.062], [11.429, 6.598, 20.06], [10.014, 4.192, 20.056], [4.477, 2.584, 22.237], [3.093, 0.177, 22.218], [5.877, 4.984, 22.215], [1.7, 2.589, 22.218], [0.305, 0.174, 22.173], [3.073, 4.984, 22.219], [7.254, 2.596, 22.215], [5.853, 0.168, 22.218], [8.648, 4.992, 22.228]]}}], "notes_on_the_results": {"notes": ["in cells 1, 2 and 3 the two interfaces together are rich in the semiconductor's anions, as the search could choose among a face's endings and add atoms; a real contact with fewer to draw on could have another barrier", "the search could add or remove atoms at the chemical potentials given, as if from a reservoir, and the interface energy includes what that gained; had the two crystals been their only source, with pure elements left over, the same cells would give 1.42 J/m², or less if those elements reacted in turn", "the calculated gap is 0.2 to 0.4 eV narrower than the measured one"]}, "run_times": ["structure search with the learned potential PET-MAD, 3 runs (94 to 121 atoms): 623 to 713 s each on 16 vCPUs (AMD EPYC).", "r²SCAN relaxation in our DFT code, 3 runs (94 to 121 atoms): 100 to 203 s each on 16 vCPUs (AMD EPYC).", "r²SCAN single point in our DFT code (94 atoms): 831 s on 16 vCPUs (Intel Xeon).", "r²SCAN single point in our DFT code, 2 runs (119 to 121 atoms): 179 to 209 s each on 16 vCPUs (AMD EPYC)."]}